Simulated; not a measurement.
{"formula": "MgCoCr4O8", "space_group": "I-4m2", "property": "effective masses", "method": {"name": "r²SCAN+U without spin–orbit coupling or phonons, as the bare bands' conductivity masses, averaged over each edge's carriers at 300 K", "program": "The DFT code and BoltzTraP2 26.3.1"}, "notes": ["A carrier's mass is the harmonic mean over directions.", "The distance to the next band is the least at one k-point, among the states within 0.1 eV of the edge.", "The masses are averaged over magnetic domains.", "The moments are held in their order, which a real crystal may have lost at 300 K. Another order, even of nearly the same energy, can halve or double a heavy mass.", "These masses can depend strongly on the U, and with the same U two codes differed by a quarter in one of our tests. Real carriers in such a crystal may hop as small polarons, which are left out.", "The remaining notes are on the crystal's structure and ground state.", "In our tests on oxides, the gap in r²SCAN with a U missed measured ones by 0.5 eV on average, and was about as often too wide as too narrow.", "r²SCAN+U can choose the wrong magnetic order, or give one to a crystal that really has none."], "caution": "Some of these results are doubtful; see the notes after them.", "values": {"electron_mass_mₑ": 2.7, "electron_masses_by_direction_mₑ": {"in the ab plane": 2.9, "along c": 2.3}, "electron_density_of_states_mass_mₑ": 2.5, "effective_density_of_conduction_states_at_300_K_per_cm3": 1e+20, "distance_to_the_next_conduction_band_of_its_spin_eV": 0.12, "hole_mass_mₑ": 8.4, "hole_masses_by_direction_mₑ": {"in the ab plane": 10, "along c": 6.4}, "hole_density_of_states_mass_mₑ": 6.5, "effective_density_of_valence_states_at_300_K_per_cm3": 4.2e+20, "distance_to_the_next_valence_band_of_its_spin_eV": 0.06}, "structure": {"cell": {"a": 5.915, "c": 8.311}, "sites": [["Mg", "2a", 0, 0, 0], ["Co", "2c", 0, 0.5, 0.25], ["Cr", "8i", 0.2504, 0, 0.3743], ["O", "8i", 0.2263, 0, 0.6139], ["O", "8i", 0.2734, 0, 0.1347]], "relaxed_in": "r²SCAN+U (U = 2.3 eV on Co and 1 eV on Cr)", "starting_structure": "a calculated one from the Open Quantum Materials Database"}, "ground_state": {"method": "r²SCAN+U", "program": "dft", "energy_above_hull_meV_per_atom": 1, "magnetic_order": "antiferromagnetic"}, "notes_on_the_results": {"notes": ["The magnetic cell is twice as large as the crystal's primitive cell. That folds the bands, so the next band can be the same one, brought from another wavevector.", "The remaining notes are on the crystal's structure and ground state.", "The crystal's structure is within 0.1 Å of space group F-43m.", "In rougher runs, whose k-points may differ, another magnetic order has nearly the lowest one's energy, and a gap in r²SCAN+U that is about 0.3 eV narrower.", "In its magnetic order, a distortion strains the crystal by up to 0.4% and shifts atoms by up to 0.01 Å, which is averaged out in the structure that is given."], "on_the_method": {"known_error": "We have no test on magnets or on bands as narrow as its holes', whose masses depend strongly on the functional and the U, and whose real carriers often hop as small polarons."}}, "run_times": {"this_property": ["r²SCAN+U single point with band energies, 5 runs (28 atoms, 256 k-points, spin-polarised): from 82 s (bands at 14 k-points) to 3.6 min (bands at 320 k-points) on 16 vCPUs (AMD EPYC), summing to 12 min.", "BoltzTraP2, band interpolation and Boltzmann transport (28 atoms, 22 bands, 283 irreducible k-points): 9 s on 4 vCPUs (AMD EPYC).", "Together these used 3.3 vCPU-hours."]}}